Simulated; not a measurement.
{"step": "Ir(C2H4)2(acac)* → Ir(CH3C(O)CC(CH3)O)(C2H4)2* + H*", "covered_by": "Si*, 12 in the cell, or 7.4 a nm²", "abbreviations": {"acac": "acetylacetonate, C5H7O2"}, "face": "Ir(111)", "about": "Part of a network of reactions for the thermal atomic layer deposition of Ir on itself. The slab was cut from the crystal at rev-vdW-DF2's lattice (a = 3.859 Å), and is 11.1 Å thick, with its lowest 67% of atoms held. In rev-vdW-DF2's tests of this slab with Cl, CO and an adatom, a finer k-mesh than the energies' moved an energy of adsorption by up to 0.02 eV (1.0%), a wider cell (where the site was the same) by 0.05 eV (2.3%), and more held layers by 0.06 eV (2.9%), where the percentages are of those energies' mean size.", "method": "Plane-wave PAW DFT in our DFT code. rev-vdW-DF2 made the structures and vibrations, from starts that learned potentials proposed, and r²SCAN+rVV10, optB88-vdW and RPBE are single points on those structures. optB88-vdW is close kin to rev-vdW-DF2, so their agreement shows little. RPBE has no dispersion, so it binds large fragments too weakly, to the slab and to each other. A star marks what is adsorbed. Energies are electronic, with no zero-point energy unless they say so. PET-MAD ran with D3 dispersion. The slab is Ir150, with its lowest 100 atoms held, in a cell of 1.61 nm² by 30 Å, with a dipole correction. Its k-mesh is 2×2 shifted for structures and 3×3 shifted for energies, which are extrapolated from a Gaussian smearing of 0.2 eV. Each energy had a search for lower electronic states. rev-vdW-DF2's also tested for a magnet, and the other methods have spin only where it found one. In a bond or a structure the slab's atoms are marked (s) and the layer's (l), and z is from the slab's highest atom under the layer alone. Atoms count as bonded within 1.22 times the sum of their covalent radii plus 0.1 Å, and hollows of different stacking aren't told apart. Wavenumbers are with the slab held still, so by the reduced mass the stretch of a bond to one of its atoms is too low, by up to about half where that atom is much the lighter. The layer is held still too, so the stretch of a heavy atom's bond to one of its light atoms can be several times too low. The layer serves as the surface. Its atoms stay near their places in the lowest arrangement found in which all touch the slab, and none of the slab's moves by over about 1.8 Å. Each energy is taken against that layer alone. Whatever the equation names is added to the whole layer. Whether such a layer would form, or last at a process's temperature, isn't tested here. Each reactant and product is at its lowest found, in a cell of its own with the whole layer.", "the_layer_alone_in_rev-vdW-DF2": {"copies_by_their_bonds": {"Si to 3 Ir": 12}, "contacts_of_bonding_length_between_copies": {"Si–Si": 10}}, "search": "The learned potential PET-MAD began 18 scans and 40 guesses with the bonds half made, and refined the lowest. DFT tried 1 of its lowest paths, and a lower one may exist. Moves between sites are taken to be faster than the step.", "known_errors": ["Against 15 barriers of small molecules on Ru, Rh, Ir and NiAl, derived from measurements (three are those of functionals that match molecular beams, one of them RPBE), the mean absolute error was 0.41 eV (46% of the mean size) in rev-vdW-DF2, 0.50 (55%) in r²SCAN+rVV10, 0.35 (39%) in optB88-vdW and 0.16 (18%) in RPBE. On average rev-vdW-DF2 put the 7 from the gas 0.56 eV (77%) too low, the 5 splittings on the surface 0.29 eV (31%) too low and the 3 recombinations 0.28 eV (22%) too high. In rev-vdW-DF2, 29 differences between them of over 0.2 eV (0.87 on average) were 58% off, and 86% had the right sign. So rev-vdW-DF2 missed our pass mark (0.2 eV and 25%, with differences under 50% off and 85% right in sign). RPBE met it. Trends between faces are barely tested. No measured case had a halogen, a precursor or a large ligand, or was on Mo or a silicide.", "In all 26 whole reactions that were checked against tabulated enthalpies (of metal halides, carbonyls and RuO₄), all four methods put the way from the gaseous precursor to the film too far uphill, by a mean 1.6 to 1.9 eV a molecule (47% to 57% of the mean size). Their spread doesn't show this error, and how it's shared among the steps is unknown.", "That check is of clean faces. Among spectators only two values were checked, water's binding among O on Ru and CO's barrier to burning among O on Rh (with 0.44 of a layer, against the measured 0.5), and the mean absolute error was 0.18 eV (20% of the mean size) in rev-vdW-DF2, 0.33 (37%) in r²SCAN+rVV10, 0.18 (21%) in optB88-vdW and 0.27 (30%) in RPBE. These are too few for a pass.", "A lower arrangement may exist. A fragment that is no step's reactant has seldom had such a start.", "Of 161 random states and tops on covered faces, a search twice as long from another seed found one lower by over 0.1 eV for 29 (18%), by 1.12 eV at most, and only a higher one for 25. It found one for 1 of the 2 that had none.", "In 14 random cases with no spin in the narrower cells, VASP's r²SCAN+rVV10 gave the saddles' heights over their two ends within 0.008 eV of this program's on average (1.0% of their mean size), and 0.04 eV at worst."], "outcome": "The top is a saddle that was converged on DFT's forces, with a negative curvature along its mode. DFT relaxations from its two sides gave the structures before and after it. Those could stop at 0.05 eV/Å, so either may be a shelf and no true minimum.", "top_above_the_reactants_eV": {"covered": {"rev-vdW-DF2": 1.4, "r²SCAN+rVV10": 1.38, "optB88-vdW": 1.5, "RPBE": 1.37, "range": "0.13 eV, 9% of their mean size (0.12 eV without RPBE)"}}, "top_above_the_free_molecule_eV": {"covered": {"rev-vdW-DF2": -1.74, "r²SCAN+rVV10": -2.49, "optB88-vdW": -1.7, "RPBE": 0.22, "range": "2.71 eV, 176% of their mean size (0.79 eV without RPBE)", "signs": "differ, but only by RPBE's"}, "clean": {"rev-vdW-DF2": -1.81, "r²SCAN+rVV10": -2.38, "optB88-vdW": -1.7, "RPBE": 0.94}}, "rise_of_the_top_from_the_clean_face_eV": {"rev-vdW-DF2": 0.07, "r²SCAN+rVV10": -0.11, "optB88-vdW": 0.0, "RPBE": -0.72, "range": "0.79 eV, 351% of their mean size (0.18 eV without RPBE)", "signs": "differ"}, "rates": {"about": "By transition-state theory, at kT/h over the highest in free energy of the top and the two sides, with no tunnelling, diffusion or count of equivalent paths. Where two fragments meet, a constant is per site, and is to be multiplied by both coverages. The adsorbate's atoms vibrate harmonically on a rigid slab, with imaginary modes and those under 50 cm⁻¹ raised to that, which understates the entropy of what is loosely bound. They leave out the layer's own vibrations and the entropy of its arrangements. The products apart have no energy here, so no rise to them is counted.", "°C": [200, 300, 400], "forward": {"rev-vdW-DF2_zero_point_change_to_the_top_eV": -0.19, "rev-vdW-DF2_prefactor_over_the_top_at_300_°C_per_s": "2.8e+12", "log10_rate_constant_per_s": {"rev-vdW-DF2": [-0.5, 1.8, 3.4], "r²SCAN+rVV10": [-0.3, 1.9, 3.6], "optB88-vdW": [-1.6, 0.9, 2.7], "RPBE": [-0.2, 2.0, 3.6], "range": [1.4, 1.1, 0.9], "range_without_RPBE": [1.3, 1.0, 0.9]}}, "from_the_gas": {"about": "Of an ideal gas that is trapped at every collision, and then either leaves or takes this step, on 15 sites a nm².", "collisions_per_site_and_s_at_10_Pa": [4300.0, 3900.0, 3600.0], "log10_chance_per_collision": {"rev-vdW-DF2": [0.0, 0.0, 0.0], "r²SCAN+rVV10": [0.0, 0.0, 0.0], "optB88-vdW": [0.0, 0.0, 0.0], "RPBE": [-7.9, -7.7, -7.5], "range": [7.9, 7.7, 7.5], "range_without_RPBE": [0.0, 0.0, 0.0]}}}, "in_rev-vdW-DF2": {"apart": {"Ir(C2H4)2(acac)*": "Ir to 2 Si; C to 1 Si; O to 1 Si"}, "along_the_path": {"before": {"eV_against_the_top_on_the_structures_mesh": -1.03, "parting_C20–H21_Å": 1.11, "bonded": "Ir to 2 Si; C to 1 Si (×2)"}, "top": {"eV_against_the_top_on_the_structures_mesh": 0.0, "parting_C20–H21_Å": 1.48, "bonded": "Ir to 2 Si; C to 1 Si (×2); H to 1 Ir"}, "after": {"eV_against_the_top_on_the_structures_mesh": -0.3, "parting_C20–H21_Å": 2.14, "bonded": "Ir to 2 Si; C to 1 Si (×2); H to 1 Ir"}}, "at_the_top": {"bonds_to_the_slab_Å": {"Ir1–Si(l)": [2.33, 2.34], "C5–Si(l)": [1.9], "C20–Si(l)": [1.91], "H21–Ir(s)": [1.84]}, "own_bonds_Å": {"Ir1–C2": 2.13, "C2–C5": 1.55, "Ir1–C8": 2.25, "Ir1–C11": 2.24, "C8–C11": 1.4, "C14–C18": 1.5, "Ir1–O19": 2.31, "C18–O19": 1.27, "C18–C20": 1.47, "C20–C22": 1.48, "C22–C23": 1.52, "Ir1–O27": 2.19, "C22–O27": 1.26}, "bader_charge_e": -1.89, "bader_charges_e": {"Ir1": -0.06, "C2": -0.1, "C5": -0.69, "C8": -0.08, "C11": -0.1, "C14": 0.01, "C18": 0.82, "O19": -1.07, "C20": -0.75, "C22": 0.79, "C23": 0.02, "O27": -1.09}, "work_function_eV": {"the_layer_alone": 5.2, "with_it": 4.33}, "wavenumbers_cm-1": "1064i 66 76 93 107 122 127 131 145 153 166 167 171 178 199 212 243 262 269 307 327 340 394 441 469 475 477 507 546 602 669 676 695 762 784 802 902 918 935 943 950 968 975 979 995 1003 1039 1086 1124 1180 1188 1205 1216 1223 1231 1331 1341 1372 1379 1399 1403 1409 1418 1421 1424 1472 1493 2902 2903 2909 2926 2944 2954 2986 2996 3033 3045 3045 3046 3111 3135", "structure_Å": "Ir1 0.00 0.00 3.63; C2 -1.40 -1.59 3.84; H3 -1.71 -1.55 4.90; H4 -2.30 -1.36 3.25; C5 -0.99 -3.06 3.56; H6 0.03 -3.29 3.91; H7 -1.67 -3.76 4.10; C8 -1.43 1.19 4.88; H9 -2.44 0.78 4.77; H10 -1.32 2.24 4.62; C11 -0.50 0.58 5.73; H12 0.34 1.15 6.11; H13 -0.75 -0.33 6.27; C14 4.33 -1.26 4.35; H15 4.78 -0.73 5.20; H16 5.08 -1.27 3.54; H17 4.08 -2.29 4.65; C18 3.10 -0.52 3.93; O19 1.98 -0.90 4.39; C20 3.26 0.69 3.12; H21 2.69 0.40 1.79; C22 2.53 1.81 3.77; C23 3.31 2.73 4.68; H24 2.75 3.66 4.86; H25 3.43 2.20 5.65; H26 4.31 2.96 4.29; O27 1.27 1.76 3.93; Si(l) -1.04 0.96 1.77; Si(l) 0.55 -1.11 1.66; Si(l) -1.10 -3.53 1.72; Si(l) 4.57 1.10 1.79; Ir(s) 3.05 0.33 -0.02"}}, "run_times": ["a search for a fragment's layers with the learned potential PET-MAD (179 atoms): 1,794 s on 16 vCPUs (AMD EPYC).", "anneals by molecular dynamics, and relaxations with a learned potential, and not DFT (162 atoms): 103 s on one shared H100.", "relaxations with a learned potential, and not DFT (162 atoms): 1 s on one shared H100.", "rev-vdW-DF2 relaxation of a slab in our DFT code, 4 runs (162 atoms): 174 to 242 s each on 16 vCPUs (AMD EPYC, Intel Xeon).", "a run of our DFT code that needed more memory, 3 runs (162 to 189 atoms): 248 to 516 s each on 16 vCPUs (Intel Xeon).", "rev-vdW-DF2 single point on a slab in our DFT code, with a search for lower electronic states, 3 runs (162 to 189 atoms): 625 to 1,292 s each on 32 vCPUs (AMD EPYC, Intel Xeon).", "a search for a fragment's poses with the learned potential PET-MAD (189 atoms): 3,696 s on 16 vCPUs (AMD EPYC).", "a search for a step's saddles with the learned potential PET-MAD (189 atoms): 1,990 s on 16 vCPUs (AMD EPYC).", "rev-vdW-DF2 search for a saddle and its ends in our DFT code, with the learned potential PET-MAD choosing the steps (189 atoms): 2,666 s on 16 vCPUs (AMD EPYC).", "r²SCAN+rVV10 single point on a slab in our DFT code, with a search for lower electronic states, 2 runs (162 to 189 atoms): 712 to 791 s each on 16 vCPUs (AMD EPYC).", "optB88-vdW single point on a slab in our DFT code, with a search for lower electronic states, 2 runs (162 to 189 atoms): 249 to 387 s each on 16 vCPUs (AMD EPYC, Intel Xeon).", "RPBE single point on a slab in our DFT code, with a search for lower electronic states, 2 runs (162 to 189 atoms): 132 to 421 s each on 16 vCPUs (AMD EPYC, Intel Xeon).", "rev-vdW-DF2 single point on a slab in our DFT code, with a search for lower electronic states (162 atoms): 105 s on 16 vCPUs (AMD EPYC).", "rev-vdW-DF2 force constants of an adsorbate by finite differences in our DFT code, 5 runs (189 atoms): 1,602 to 4,577 s each on 16 vCPUs (AMD EPYC, Intel Xeon)."]}